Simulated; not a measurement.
{"material": "amorphous Ge₃₇Sb₂₇S₃₆", "family": "infrared chalcogenide glasses", "design": {"base": "S", "second": "Sb", "second_percent": 27, "third": "Ge", "third_percent": 37, "fourth": null, "fourth_percent": 0}, "nominal_atomic_percent": {"Ge": 37.0, "S": 36.0, "Sb": 27.0}, "method": "One cell of this glass, which learned potentials quenched from the melt and DFT then relaxed. One cell's values scatter about the glass's. The melts were cooled under a load, which was chosen to bring six trial glasses near their measured densities. So fast a quench leaves more disorder than a real glass has, and the composition may really crystallise or unmix. VASP then calculated the cells in r²SCAN+rVV10 at one k-point, without spin. A cell counts as relaxed if no force is over 0.15 eV/Å. A learned potential proposes how the ions follow a strain or a field, and directions in which it slides are pinned. That can leave one cell's modulus a fifth too high. The moduli are Voigt's averages, an upper bound. Neighbours are counted within 0.4 Å of the sum of their covalent radii but not across four-membered rings, and their means are over the atoms. The mean bond length averages each kind of bond's median. The formation energy is from the elements' crystals and molecules, whose runs had their own cutoff and k-meshes, with no correction. The electrons' responses are plain r²SCAN's. The spectrum is of independent electrons on a finer mesh, with the empty bands raised by HSE06's shift. Tauc's line is fitted where α is 100,000 to 400,000 per cm. The index is at 1550 nm, from that spectrum alone. The index leaves out the defects' absorption, below the Tauc gap or under 0.25 eV in r²SCAN. A nearly gapless cell's index can be a fifth from the others'.", "check_against_measurements": {"summary": "Against measurements on chalcogenide films and glasses, this method's mean error, and its root-mean-square error in a change, were: density 3% low and 4% (32 cases, and 1 with no value); Young's modulus 14% low and 20% (32 cases); index 7% high and 11% (18 cases); dielectric constant κ 4% high and 24% (8 cases, and 2 with no value); Tauc gap 22% low and 29% (27 cases). Over amorphous materials of all sorts, they were 1% high and 2% for 50 bond lengths, and 1% high and 13% for 53 coordination numbers. Between like materials the Tauc gap did no better than predicting no change. There were too few cases to judge dielectric constant κ. No formation energy or thermal conductivity was compared.", "properties": {"density": {"bar": "met", "least_change_taken_as_resolved": "10%"}, "Young's modulus": {"bar": "missed, with an error in a change of 20%, against a bar of 13% and 44% for predicting no change", "least_change_taken_as_resolved": "22%"}, "refractive index": {"bar": "missed, with an error in a change of 11%, against a bar of 3.5% and 22% for predicting no change", "least_change_taken_as_resolved": "13%"}, "mean bond length": {"bar": "missed, with an error in a change of 2.7% among films, against a bar of 2% and 22% for predicting no change", "least_change_taken_as_resolved": "4%"}, "mean coordination number": {"bar": "missed, with an error in a change of 13% (15% among films), against a bar of 10% and 69% for predicting no change", "least_change_taken_as_resolved": "17%"}}, "failed": {"Tauc gap, between like materials": "an error in a change of 29%, against a bar of 9% and 24% for predicting no change"}}, "atoms_in_the_cell": {"Ge": 36, "S": 35, "Sb": 26}, "density_g_per_cm3": 4.422, "youngs_modulus_gpa": 34.617, "mean_coordination": 3.113, "mean_bond_length_angstrom": 2.514, "formation_energy_ev_per_atom": -0.067, "refractive_index": 4.404, "bulk_modulus_gpa": 23.678, "shear_modulus_gpa": 13.777, "hse06_gap_between_levels_at_gamma_ev": 0.906, "failures": ["It gave no response to a field. Its Born charges missed their sum rule by over 0.1 e an atom, as a stalled run's can, and it is left out."], "structure_from_the_learned_potential": {"cubic_cell_side_angstrom": 13.648, "positions_angstrom": {"Ge": [[12.623, 10.385, 3.405], [0.164, 1.163, 10.704], [2.268, 3.94, 9.509], [7.581, 1.378, 12.832], [13.254, 5.947, 12.155], [11.083, 4.819, 1.21], [8.044, 3.141, 2.543], [8.289, 9.518, 10.734], [0.224, 8.748, 0.479], [0.9, 6.474, 5.052], [10.78, 2.962, 11.298], [9.05, 5.452, 13.324], [10.374, 2.989, 5.307], [5.968, 6.711, 8.159], [11.029, 12.346, 9.595], [2.628, 3.641, 4.258], [2.543, 1.231, 3.695], [10.604, 10.281, 10.961], [6.864, 9.418, 1.965], [5.349, 4.428, 11.575], [12.682, 10.892, 0.995], [3.644, 0.375, 6.893], [2.313, 12.422, 12.962], [7.998, 13.154, 9.72], [3.295, 6.684, 10.419], [0.655, 12.736, 1.156], [0.692, 8.632, 3.931], [0.748, 9.637, 10.839], [1.401, 12.673, 3.47], [5.331, 3.952, 0.849], [0.946, 13.322, 8.906], [5.685, 0.354, 9.96], [3.272, 11.043, 3.676], [2.884, 11.815, 9.149], [10.882, 9.749, 6.346], [3.274, 6.441, 5.699]], "S": [[5.506, 1.866, 11.718], [2.017, 1.111, 12.049], [0.445, 11.688, 11.699], [3.275, 1.36, 1.55], [2.436, 9.513, 5.051], [1.465, 0.882, 7.034], [0.804, 4.733, 3.608], [8.762, 0.193, 4.101], [12.16, 3.876, 12.979], [1.433, 6.102, 9.21], [4.653, 4.25, 3.166], [13.296, 12.111, 4.747], [12.991, 8.95, 6.549], [1.727, 8.437, 12.448], [0.043, 3.28, 10.111], [4.816, 5.008, 9.262], [3.943, 11.848, 7.169], [8.638, 3.466, 12.066], [4.122, 7.734, 7.289], [4.455, 12.231, 10.688], [10.581, 9.773, 4.087], [13.215, 1.082, 1.109], [2.347, 9.672, 9.258], [11.303, 6.49, 10.908], [13.039, 11.808, 8.479], [4.804, 1.639, 8.319], [6.529, 1.909, 1.299], [1.668, 7.948, 1.98], [6.596, 9.417, 4.239], [10.011, 2.498, 1.53], [3.265, 4.21, 6.3], [12.243, 7.244, 0.252], [7.435, 5.168, 1.425], [3.032, 4.629, 11.829], [4.472, 0.881, 4.864]], "Sb": [[12.167, 8.507, 9.77], [10.93, 1.108, 3.474], [3.534, 10.249, 1.152], [12.678, 6.471, 6.92], [9.5, 7.827, 7.513], [4.966, 7.741, 1.161], [8.177, 4.487, 8.885], [7.753, 2.312, 5.23], [5.761, 11.795, 4.292], [11.496, 0.372, 11.723], [7.541, 7.627, 12.488], [11.047, 4.337, 8.983], [7.045, 5.121, 6.256], [10.353, 12.336, 6.979], [7.201, 9.339, 8.309], [11.139, 5.461, 4.599], [7.538, 12.067, 7.299], [11.321, 1.812, 7.504], [5.241, 6.655, 3.88], [7.464, 11.66, 12.055], [9.213, 8.617, 1.02], [1.394, 2.527, 0.393], [5.997, 11.848, 1.313], [8.535, 1.718, 8.132], [10.143, 11.102, 13.481], [8.711, 6.958, 4.922]]}}, "structure_relaxed_by_dft": {"cubic_cell_side_angstrom": 13.736, "positions_angstrom": {"Ge": [[12.75, 10.393, 3.396], [0.173, 1.055, 10.788], [2.189, 3.81, 9.644], [7.603, 1.458, 12.841], [13.4, 5.896, 12.344], [11.062, 4.971, 1.169], [8.105, 3.026, 2.471], [8.177, 9.747, 10.75], [0.272, 8.644, 0.556], [0.943, 6.537, 5.043], [10.815, 3.092, 11.363], [9.006, 5.593, 13.413], [10.419, 3.091, 5.314], [6.082, 6.692, 8.249], [11.114, 12.467, 9.536], [2.633, 3.627, 4.238], [2.48, 1.204, 3.672], [10.528, 10.492, 10.961], [7.087, 9.508, 2.035], [5.342, 4.467, 11.543], [12.7, 10.766, 0.936], [3.578, 0.356, 6.898], [2.434, 12.369, 13.058], [7.962, 13.337, 9.711], [3.266, 6.651, 10.314], [0.702, 12.567, 1.113], [0.817, 8.728, 3.958], [0.701, 9.684, 10.897], [1.44, 12.66, 3.436], [5.39, 4.223, 0.899], [0.942, 13.341, 8.955], [5.637, 0.355, 9.969], [3.415, 11.108, 3.733], [2.874, 11.839, 9.161], [10.933, 9.914, 6.378], [3.277, 6.385, 5.796]], "S": [[5.505, 1.879, 11.723], [2.058, 1.019, 12.104], [0.512, 11.713, 11.777], [3.281, 1.326, 1.54], [2.537, 9.588, 5.135], [1.403, 0.871, 7.102], [0.927, 4.846, 3.499], [8.955, 0.148, 4.12], [12.14, 3.848, 13.128], [1.379, 5.961, 9.185], [4.779, 4.184, 3.271], [13.41, 12.129, 4.733], [12.993, 8.963, 6.633], [1.565, 8.278, 12.456], [13.716, 3.176, 10.261], [4.82, 4.96, 9.269], [3.882, 11.912, 7.145], [8.63, 3.583, 12.18], [4.15, 7.671, 7.382], [4.491, 12.241, 10.654], [10.684, 9.848, 4.113], [13.289, 0.817, 0.984], [2.329, 9.693, 9.327], [11.406, 7.092, 11.754], [13.11, 11.819, 8.53], [4.75, 1.622, 8.32], [6.501, 1.996, 1.166], [1.92, 8.161, 2.029], [6.915, 9.625, 4.322], [10.071, 2.392, 1.521], [3.197, 4.143, 6.322], [13.009, 6.604, 0.906], [7.575, 5.19, 1.593], [3.046, 4.67, 11.893], [4.41, 0.873, 4.87]], "Sb": [[12.135, 8.582, 9.969], [11.079, 1.158, 3.499], [3.665, 10.229, 1.174], [12.706, 6.476, 6.837], [9.437, 8.079, 7.602], [5.192, 7.753, 1.252], [8.193, 4.601, 9.019], [7.787, 2.247, 5.135], [5.951, 11.95, 4.279], [11.481, 0.399, 11.659], [7.504, 7.836, 12.537], [11.032, 4.7, 9.169], [7.116, 5.089, 6.272], [10.431, 12.569, 6.943], [7.078, 9.55, 8.286], [11.152, 5.577, 4.517], [7.586, 12.275, 7.285], [11.312, 2.161, 7.706], [5.292, 6.541, 4.017], [7.503, 11.984, 12.168], [9.369, 8.771, 0.836], [1.331, 2.366, 0.356], [6.154, 11.917, 1.305], [8.489, 1.838, 8.186], [10.095, 11.393, 13.518], [8.729, 7.062, 5.004]]}}, "run_times": ["melt and quench on a learned NEP in LAMMPS, and an anneal on PET-MAD-S 1.6, 6 runs (97 to 103 atoms): 1,452 to 1,551 s each on 4 vCPUs (AMD EPYC).", "r²SCAN+rVV10 relaxation in VASP, 6 runs (97 to 103 atoms): 533 to 1,646 s each on 16 vCPUs (AMD EPYC, Intel Xeon).", "r²SCAN response to a field in VASP, 3 runs (97 to 103 atoms): 1,510 to 6,209 s each on 16 vCPUs (AMD EPYC, Intel Xeon).", "r²SCAN+rVV10 elastic constants in VASP, 6 runs (97 to 103 atoms): 759 to 1,721 s each on 16 vCPUs (AMD EPYC, Intel Xeon).", "HSE06 levels in VASP, 4 runs (97 to 103 atoms): 152 to 240 s each on 16 vCPUs (AMD EPYC, Intel Xeon).", "r²SCAN optical spectrum in VASP, 4 runs (97 to 103 atoms): 553 to 773 s each on 16 vCPUs (AMD EPYC).", "r²SCAN+rVV10 force constants in VASP, 2 runs (97 to 103 atoms): 364 to 569 s each on 16 vCPUs (AMD EPYC, Intel Xeon).", "r²SCAN response to a field in VASP, with no result: 98 s on 16 vCPUs (AMD EPYC)."]}